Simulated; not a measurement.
{"formula": "Bi2SnO5", "space_group": "Pnma", "property": "vacancy", "of": {"defect": "Bi vacancy", "charge": 0}, "method": {"name": "r²SCAN supercell, relaxed in a fixed cell", "program": "dft", "known_error": "In 25 pure metals the vacancy's energy was 0.3 eV from the measured one on average and up to 1.1 eV off, and five vacancies other than O's in compounds with a gap were 0.2 to 1.1 eV too low; no alloy or metallic compound was checked, and of magnetic compounds only two oxides, whose O vacancies were 0.3 and 0.9 eV too high."}, "notes": ["Only the neutral defect was calculated, though in a crystal with a gap a charged one may cost less.", "An element's sites are numbered in the order in which the structure lists them.", "The values leave out spin–orbit coupling.", "The remaining notes are on the crystal's structure and ground state.", "The gap in r²SCAN is typically 20 to 30% too narrow, by our tests.", "With spin–orbit coupling a gap in r²SCAN is usually too narrow, so it needn't be nearer the real one than the gap without."], "caution": "The crystal's structure or ground state is in some doubt; see the notes after the results.", "structure": {"cell": {"a": 8.05, "b": 3.823, "c": 15.898}, "sites": [["Bi", "4c", 0.1333, 0.25, 0.079], ["Bi", "4c", 0.1758, 0.25, 0.7461], ["Sn", "4c", 0.0968, 0.25, 0.4261], ["O", "4c", 0.226, 0.25, 0.3159], ["O", "4c", 0.308, 0.25, 0.4972], ["O", "4c", 0.3749, 0.25, 0.1429], ["O", "4c", 0.3989, 0.25, 0.6717], ["O", "4c", 0.4351, 0.25, 0.9577]], "relaxed_in": "r²SCAN", "starting_structure": "a calculated one from the Alexandria database"}, "values": {"formation_energy_with_its_atom_put_in_its_element_eV": null, "element_as": null, "change_of_net_moment_muB": null}, "ground_state": {"method": "r²SCAN", "program": "dft", "energy_above_hull_meV_per_atom": 87, "magnetic_order": "none"}, "notes_on_the_results": {"notes": ["Its energy isn't settled. Of the 96 atoms over 5.0 Å away, it moves 3 by more than the 0.5 Å that is allowed. The largest such move is O's 1.30 Å, so the supercell may be too small for it, or the crystal unstable. The crystal itself has a lower form, into which the defect lets it relax. With the atom put back, the supercell of 128 atoms relaxes to 25 meV per atom under the crystal, or 3.18 eV in all. There O has moved furthest, by 0.40 Å, and to within 0.1 Å the space group is P2_1. In a supercell of 128 atoms that repeats every 11.1 Å, the calculation gave 4.66 eV for the vacancy on Bi2, against rhombohedral Bi (space group R-3m). The vacancy is set against the supercell relaxed without it, which lies 3.18 eV under the undistorted crystal. The cell's net moment changed by 1.00 μB. A lone vacancy's energy in this crystal may be very different, so nothing here counts as a value. A learned potential (PET-OMat) finds the crystal itself ready to distort, as DFT does, so DFT started from the undistorted crystal. There was no general search for other minima, and one may be lower. 15 further starting structures for DFT had a new bond between two of the vacancy's anions, or one anion moved into the empty site. One of the first kind gave the lowest form. Its lead over the other forms may include the crystal's own gain.", "The remaining notes are on the crystal's structure and ground state.", "The ground state's band edges weren't searched for again with spin–orbit coupling, so its gap with that may be too wide."]}, "run_times": {"this_property": ["The learned potential PET-OMat, relaxations of a supercell with a vacancy (127 atoms, 2 defect positions): 4.4 min on 16 vCPUs (AMD EPYC).", "r²SCAN relaxation in a fixed cell, 35 runs (4 k-points): from 86 s (127 atoms, spin-polarised, 8 steps) to 6.5 min (127 atoms, 28 steps) on 16 vCPUs (AMD EPYC), summing to 1.7 h.", "r²SCAN single point, 36 runs: from 43 s to 1.9 min (both of those: 127 atoms, 4 k-points, spin-polarised) on 16 vCPUs (AMD EPYC), summing to 44 min.", "r²SCAN single point, 2 runs (32 atoms): 21 s (16 k-points) and 36 s (32 k-points) on 4 vCPUs (AMD EPYC).", "Together these used 40 vCPU-hours.", "Its runs, timed or not, include those on the perfect crystal, but not any shared ones behind its element's energy."]}}